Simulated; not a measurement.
{"film": "amorphous In–Ga–Zn oxide (In:Ga:Zn = 4:2:3)", "defect": "an oxygen vacancy", "method": "Plane-wave PAW DFT in VASP 6.6.1, with the potentials In_d, Ga_d_GW, Zn, O and H, at 450 eV, in a periodic amorphous cell of about 72 metal atoms, made self-consistent at the one k-point (¼, ¼, ¼). Each run begins with a rough one in PBEsol, which in a charged cell gives a BRMIX warning, as it starts from neutral atoms. Every run is a single point at a structure that r²SCAN relaxed in our DFT code, in a cell that a learned potential had quenched. A defect's structure is a minimum from a search about one site. It needn't be the lowest there, nor its charge the stable one. The cell has one defect for about 100 O, and a uniform background cancels any charge. Its O are matched to the perfect film's by the least movement, which also names any vacant site, and a distance from the defect is from the nearest of that site and its H. r²SCAN and LAK are meta-GGAs, and HSE06 is a screened hybrid. A shift is a core electron's binding energy, as XPS sees it, less its element's mean in the perfect cell. An initial-state shift has no hole, and is that of the depth of r²SCAN's 1s level, for the metals too. A shift with the hole comes from the cost in total energy of taking an electron from one atom's O 1s, In 3d, Ga 2p or Zn 2p shell and out of the cell, while the valence electrons relax, without spin, and the atoms and the other core electrons are held. That cost less the 1s level's depth is set against its mean over eight O, or two atoms of that metal, drawn at random from the perfect cell, and the difference is added to the initial-state shift. A defect's cell is aligned with the perfect one on the levels of the half of the atoms that lie furthest from the defect. The atoms described are any hydroxyl's O, the nearest metal to any H on metal and, where electrons are trapped, the nearby metal or pair of metals whose spheres gain most s electrons in r²SCAN. Beside an H, those must also match the metals that hold the electrons in our DFT code. If that leaves no O or no metal, the most changed one is added, which is that within 4 Å whose 1s level the defect moves most, up or down. In, Ga and Zn count as bonded to O within 2.65, 2.35 and 2.5 Å, and to H within 2.45, 2.2 and 2.25, and H to O within 1.3.", "film's_making": "The film is modelled by 6 cubic, periodic and stoichiometric cells of 168 atoms, with no surface and no hydrogen of their own. A learned potential cooled each from a melt, at 10 K/ps from 1,900 to 700 K, at no pressure. 2 more of this film's cells were dropped for beginning to crystallise. r²SCAN relaxed the cells to zero pressure, though a cube keeps a shear stress of about 1 GPa, and aged them: it put a vacancy (neutral, and +2) or a proton at each O, or a hydride beside each metal atom, relaxed, undid that and relaxed again, and kept any form that was over 0.04 eV lower with no O–O or metal–metal bond. A wider search can still find lower ones. A sputtered or ALD film isn't made so, and its structure may differ.", "known_errors": "An initial-state shift can have the wrong sign beside a defect: in our first 450 or so defects, r²SCAN's hole added 0.4 to 1.0 eV at a hydroxyl, and took 0.3 to 1.0 eV from a metal with trapped electrons, 0.2 ± 0.1 from a hydride's metal and 0.1 ± 0.2 from an O beside a vacancy. Beside a charged defect that was alone, with no free carriers, the shifts would be roughly 0.2 eV higher for each positive charge and lower for each negative one, which can be 100% of them, and that isn't added. The few drawn atoms leave the zero of the shifts with a hole unsure by about 0.04 eV, or 8% of a shift of 0.5 eV. In five defects' cells, a cutoff of 600 eV or four k-points moved r²SCAN's shifts by at most 0.01 eV, or 2% of their mean size. Between gases, such shifts were within about 5% of those of PySCF with all electrons, though each metal had only two or three gases. No larger cell was tried, and no second code has repeated a film.", "lab_check": "Against hydroxyls' measured O 1s shifts in eight crystalline hydroxides and oxyhydroxides, r²SCAN's were 14% (0.16 eV) off on average, mostly too small, which passes our bar of 25%. LAK's and HSE06's were 12% off. In amorphous InGaZnO₄, ZnGa₂O₄ and ZnAl₂O₄, seven separations of O 1s from a metal's line, less the same in that metal's own oxide, were 92% (0.23 eV) off in r²SCAN, which misses that bar, though the sources themselves scatter by 0.1 to 0.3 eV. The shifts of metal–metal bonds in GaSe and InSe had the right sign and were 33% too small, but are too few for a test. No shift at a vacancy or a hydride was checked.", "series": "XPS shifts: oxygen vacancies in amorphous In–Ga–Zn oxide (In:Ga:Zn = 4:2:3)", "cell": {"name": "cell 6, site 136", "atoms_with_no_defect": "In32 Ga16 Zn24 O96", "side_Å": 13.03, "film's_density_g/cm³": 6.04}, "charge": "+2", "metals_about_the_vacant_site_in_the_perfect_film": "InGaZn", "atoms_within_4_Å_of_the_defect_or_described_below,_by_their_numbers_in_this_cell,_xyz_in_Å": "the vacant site: 0.00 0.00 0.00; O 109: 1.62 -1.37 0.55; Zn 71: 0.63 -1.45 -1.51; In 0: 1.56 0.41 1.53; Ga 44: -1.83 0.34 -1.35; O 142: -1.69 1.92 -0.47; O 94: -0.57 -0.32 -2.57; O 106: 1.32 1.77 -1.88; O 113: -0.38 -2.84 -0.70; O 115: -2.80 -0.97 -0.61; O 162: 0.28 1.43 2.82; O 91: -2.61 0.49 1.87; O 140: 2.76 1.70 0.55; Zn 60: 0.77 -3.04 1.09; In 31: -0.14 3.14 -1.16; O 79: 2.40 -1.58 -2.11; In 19: -2.31 -2.76 0.24; Zn 49: -2.94 2.22 1.06; In 28: 3.32 1.50 -1.51; In 13: 0.41 1.34 -3.74", "atoms": [{"line": "O 1s of atom 91", "is": "the most changed O within 4 Å", "neighbours_(and_how_many_O_each_metal_has)": "Zn at 1.91 Å (4 O), Zn at 1.94 Å (4 O), In at 2.01 Å (5 O)", "from_the_defect_Å": 3.25, "in_the_perfect_film": "Ga at 1.86 Å (4 O), Zn at 1.99 Å (4 O), In at 2.12 Å (6 O), Zn at 2.13 Å (4 O)", "moved_from_there_Å": 0.24, "initial-state_shift_in_r²SCAN_eV": -0.9, "of_which_the_change_from_the_perfect_film_eV": -1.37, "shift_with_the_hole_eV": {"r²SCAN": -0.97, "LAK": -1.02, "HSE06": -1.03}}, {"line": "Zn 2p of atom 71", "is": "the most changed metal within 4 Å", "neighbours": "O at 1.87, 1.90, 1.96 and 2.28 Å; nearest metal Zn at 3.01 Å", "from_the_defect_Å": 2.19, "in_the_perfect_film": "O at 1.95, 1.96, 1.97 and 2.01 Å; nearest metal Zn at 3.16 Å", "moved_from_there_Å": 0.31, "initial-state_shift_in_r²SCAN_eV": 0.33, "of_which_the_change_from_the_perfect_film_eV": 0.72, "shift_with_the_hole_eV": {"r²SCAN": 0.34, "LAK": 0.34, "HSE06": 0.36}}], "other_atoms_within_4_Å": {"columns": "the atom (and its neighbours), its distance from the defect in Å, its initial-state shift in r²SCAN, and the change in that from the perfect film, in eV", "rows": ["O 109 (In2Zn2, was In3Zn) 2.19 0.61 0.27", "In 0 (4 O, was 5 O) 2.22 0.31 0.51", "Ga 44 (4 O) 2.30 0.29 0.22", "O 142 (InGaZn, was In2GaZn) 2.60 0.33 -0.18", "O 94 (InGaZn2, was In2Zn2) 2.65 0.76 0.71", "O 106 (In3) 2.90 0.06 0.11", "O 113 (InZn3) 2.95 -0.13 0.02", "O 115 (In2Ga) 3.03 -0.24 -0.36", "O 162 (In2Ga) 3.17 0.20 0.15", "O 140 (In2Zn) 3.29 -0.23 0.12", "Zn 60 (4 O) 3.32 0.26 0.08", "In 31 (5 O) 3.35 0.01 -0.24", "O 79 (InGaZn) 3.57 -0.14 0.07", "In 19 (5 O) 3.61 -0.49 -0.32", "Zn 49 (4 O) 3.83 -0.54 -0.67", "In 28 (5 O) 3.95 0.24 0.06", "In 13 (6 O) 3.99 -0.44 -0.05"]}, "initial-state_shifts_in_r²SCAN_of_the_cell's_95_O": {"mean_change_from_the_perfect_film_of_the_10_within_4_Å_eV": -0.04, "greatest_eV": {"here": 0.8, "at_the_same_sites_in_the_perfect_film": 0.78}, "number_over_+0.8_eV": {"here": 1, "at_the_same_sites_in_the_perfect_film": 0}}, "rough_addition_to_the_shifts_beside_the_defect_if_it_were_alone,_with_no_background_or_free_carriers,_as_a_point_charge_in_the_film's_calculated_static_permittivity_eV": 0.39, "mean_seconds_for_one_hole_on_16_vCPUs,_with_the_last_two_starting_from_r²SCAN's_orbitals": {"the start in PBEsol": 264, "r²SCAN": 434, "LAK": 566, "HSE06": 2831}, "run_times": ["r²SCAN ground state, with core levels and field gradients, in VASP, 2 runs (167 to 168 atoms): 496 to 521 s each on 16 vCPUs (AMD EPYC, Intel Xeon).", "single points with a core hole in r²SCAN, then LAK, then HSE06, in VASP, 2 runs (167 atoms): 3,909 to 4,283 s each on 16 vCPUs (AMD EPYC, Intel Xeon).", "LAK ground state, with core levels and field gradients, in VASP (167 atoms): 703 s on 16 vCPUs (Intel Xeon).", "HSE06 ground state, with core levels and field gradients, in VASP (167 atoms): 4,488 s on 16 vCPUs (AMD EPYC)."]}